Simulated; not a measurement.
{"formula": "MnAsTe4", "space_group": "P2/m", "property": "magnetocrystalline anisotropy and orbital moments", "method": {"name": "r²SCAN with spin–orbit coupling, in the projected form, by second variation, summed by tetrahedra", "program": "dft", "known_error": "On 20 ferromagnetic metals in our tests, given their measured structures and orders, it had the measured easy direction for 16 and the anisotropy constant within a factor of two for 10, but another order can reverse its sign. r²SCAN has no unique form for spins that can tilt. On 60 random magnets with small cells, in the DFT code but with smearing, older PAW data and coarser k-meshes, the spin–orbit part in its multicollinear form, which we trust less, differed from the projected form's by a median of 21%, and had the other sign for 6. In the projected form, second variation came within 10% of self-consistent runs for 56 of the 58 of those that had both."}, "notes": ["The anisotropy is for 0 K, and includes the dipolar energy. We haven't tested the orbital moments against measurements.", "An element's sites are numbered as they come in the structure.", "The remaining notes are on the crystal's structure and ground state.", "r²SCAN+rVV10 can give a metal moments that are too large, or that the real one lacks, and can choose the wrong order."], "caution": "The crystal's structure or ground state is in some doubt; see the notes after the results.", "values": {"anisotropy_constant_MJ_per_m3": 1.11, "anisotropy_energy_meV_per_magnetic_atom": 1.1, "easy_axis": "[1 0 0.62]", "hard_axis": "[−0.36 0 1]", "direction_is_clear_of_the_k_point_error": true, "spin_magnetisation_T": 0.19, "orbital_moments_μB": {"spins along [1 0 0.62]": {"Mn": 0.074, "As": -0.003, "Te1": 0.029, "Te2": 0.034}, "spins along b": {"Mn": 0.069, "As": -0.002, "Te1": 0.022, "Te2": 0.038}}}, "structure": {"cell": {"a": 6.755, "b": 3.811, "c": 6.9, "beta": 110.78}, "sites": [["Mn", "1a", 0, 0, 0], ["As", "1f", 0, 0.5, 0.5], ["Te", "2m", 0.2608, 0, 0.7808], ["Te", "2n", 0.2481, 0.5, 0.2434]], "relaxed_in": "r²SCAN+rVV10", "starting_structure": "a calculated one from the Alexandria database"}, "ground_state": {"method": "r²SCAN+rVV10", "program": "dft", "energy_above_hull_meV_per_atom": 62, "magnetic_order": "ferromagnetic", "kind_of_order_is_decided_in_this_method": false}, "notes_on_the_results": {"notes": ["Spin–orbit coupling is added to the collinear state by second variation. In r²SCAN the spin moments within atomic spheres are Mn 3.45, As 0.03, Te1 −0.12, Te2 −0.16 μB.", "The easiest direction is [1 0 0.62]. Spins along b cost 1.15 meV per magnetic atom more, and along [−0.36 0 1], the hardest, 3.30. The barrier between the first two is K = 1.11 MJ/m³, to within about 0.08 from the k-points and how they are summed.", "In meV per magnetic atom, the energy along b less that along [1 0 0.62] is made of +1.15 from spin–orbit coupling in second variation with smearing, +0.03 from removing the smearing and −0.03 from the dipolar fields between the atoms (without a sample's shape). Half the change in each element's spin–orbit energy is Mn +0.06, As +0.03, Te +0.79. That splits what two elements cause together equally between them, and would add up to the first part if second order were exact.", "Orbital moments are means over a site's atoms, projected on orthogonalised (Löwdin) atomic orbitals, in second variation, and positive where parallel to the atom's spin.", "The anisotropy field 2|K|/M would be 14.7 T and the hardness 6.25, but no field, magnetic hardness or energy product is given as a value where μ₀M is under 0.2 T.", "The dipolar part is summed over the spin density of the run without spin–orbit coupling. It leaves out each atom's field on itself, taking an atom to be all the points that lie nearest to it.", "In its projected form, r²SCAN sees the spin density only along the direction that is being tested, so a tilt of the spins away from that direction has no exchange field.", "The finest k-mesh has 6,804 points. The directions' energies are summed on it by tetrahedra, which have no smearing but converge more slowly with the k-mesh. The density, the spin and orbital moments and the elements' shares have a Gaussian smearing of 0.1 eV. The PAW data and the cutoff, of 528 eV, are the defaults of the DFT code.", "The remaining notes are on the crystal's structure and ground state.", "The magnetic order is undecided, since the lowest states are too close to rank with confidence."]}, "run_times": {"this_property": ["r²SCAN single point (6 atoms, 252 k-points, spin-polarised): 27 s on 4 vCPUs (Intel Xeon).", "NumPy and SciPy, dipolar sum over the spin density: 3 s on 4 vCPUs (Intel Xeon).", "r²SCAN single point with force-theorem magnetic anisotropy, continued from the converged state, 2 runs (6 atoms, 252 k-points, spin-polarised): 3.8 min (2,016-point k-mesh for the non-self-consistent bands) and 7.5 min (6,804-point k-mesh for the non-self-consistent bands) on 4 vCPUs (Intel Xeon).", "Together these used 47 vCPU-minutes."]}}